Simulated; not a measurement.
{"formula": "C2H4Ba2F2O6S2", "space_group": "P2_1/c", "property": "orbital make-up of the electronic states", "method": {"name": "r²SCAN+rVV10, with Löwdin's projections of the states", "program": "our DFT code", "known_error": "In our tests on 61 crystals, our DFT code and VASP agreed within 0.05 eV on a centre and 1 point on a share nine times in ten, but another choice of orbitals often changes a share by 10 to 60% of itself, and typically moves a centre by 0.1 eV, or by 0.3 for an early metal's d and 0.7 for a metal's p."}, "notes": ["Our DFT code projects the states on free atoms' orbitals, made orthogonal by Löwdin's method, and our own script averages over energy, so counts and shares are approximate.", "A shell's centre is the mean energy of the middle 80% of its filled states, over all its element's atoms, and its marks are the means around their 10% and 90% points. Its count includes its share of the bonds, so a formally empty shell has one too.", "Energies are from the valence-band top, and states are counted down to −12 eV, or −17 for Ba 5p. A shell may have gaps between its marks, so its centre is a mean and needn't be a level. Weight in a distant band can pull a mark far out, and the centre too.", "The shares of the highest filled and the lowest empty state are means over any states that are degenerate with them. Those within 0.3 eV can differ, since a flatter band nearby can outweigh that state.", "The empty d shell of Ba is projected on for the shares, and not for the counts.", "The d shell of Ba is wide enough to take in part of the neighbours' states, so its weight in the filled states can be too high.", "These states are calculated without spin–orbit coupling, which would split Ba 5p.", "The remaining notes are on the crystal's structure and ground state.", "The gap in r²SCAN+rVV10 is typically 20 to 30% too narrow, by our tests."], "caution": "Some of these results are doubtful; see the notes after them.", "values": {"filled_shells": {"Ba 5p": {"electrons_per_atom": 5.9, "centre_eV": -9.6, "lower_mark_eV": -9.9, "upper_mark_eV": -7.9}, "H 1s": {"electrons_per_atom": 0.7, "centre_eV": -4.81, "lower_mark_eV": -9.6, "upper_mark_eV": -1.8}, "C 2p": {"electrons_per_atom": 3.3, "centre_eV": -4.29, "lower_mark_eV": -8.0, "upper_mark_eV": -1.1}, "O 2p": {"electrons_per_atom": 4.9, "centre_eV": -2.43, "lower_mark_eV": -6.2, "upper_mark_eV": -0.3}, "S 3p": {"electrons_per_atom": 1.5, "centre_eV": -6.05, "lower_mark_eV": -10.6, "upper_mark_eV": -4.0}, "F 2p": {"electrons_per_atom": 5.8, "centre_eV": -1.83, "lower_mark_eV": -2.5, "upper_mark_eV": -1.4}}, "shares_within_0.3_eV_of_the_valence_band_top_percent": {"O 2p": 95, "F 2p": 2, "Ba 5d": 1, "C 2p": 1, "the rest": 1}, "shares_within_0.3_eV_of_the_conduction_band_bottom_percent": {"H 1s": 17, "Ba 5d": 12, "C 2p": 5, "O 2p": 3, "S 3p": 2, "the rest": 59}, "shares_of_the_highest_filled_state_percent": {"O 2p": 96, "F 2p": 1, "C 2p": 1, "the rest": 1}, "shares_of_the_lowest_empty_state_percent": {"H 1s": 15, "Ba 5d": 7, "C 2p": 5, "O 2p": 3, "S 3p": 2, "the rest": 67}}, "structure": {"cell": {"a": 10.692, "b": 6.62, "c": 6.8, "beta": 106.33}, "sites": [["Ba", "4e", 0.1156, 0.0289, 0.2841], ["H", "4e", 0.4334, 0.5462, 0.6692], ["H", "4e", 0.4404, 0.196, 0.0586], ["C", "4e", 0.441, 0.0337, 0.0326], ["O", "4e", 0.1853, 0.0408, 0.9124], ["O", "4e", 0.2987, 0.7414, 0.3039], ["O", "4e", 0.2991, 0.0958, 0.6576], ["S", "4e", 0.2956, 0.524, 0.3375], ["F", "4e", 0.0176, 0.7264, 0.0052]], "relaxed_in": "r²SCAN+rVV10", "starting_structure": "a measured one from the Crystallography Open Database"}, "ground_state": {"method": "r²SCAN+rVV10", "program": "our DFT code", "energy_above_hull_meV_per_atom": 105, "magnetic_order": "none"}, "notes_on_the_results": {"notes": ["What a shell has below the lowest energy that is counted, as in the 2s bands of N, O and F, is left out, so its count can be short. That limit may run through a band here, so the marks and centres of S 3p may depend on it.", "The highest energy at which Ba 5p holds most of the states is −9.39 eV, and the next band begins 0.90 eV above that.", "The rest of the states lies in shells that aren't named, such as most elements' outer s, or in no orbital, as between the atoms. At the conduction-band bottom it is so large that the named shells are a poor description. Most metals' empty p shells aren't projected on, so their neighbours' counts and shares take in part of that weight."]}, "run_times": {"this_property": ["Our DFT code, r²SCAN+rVV10 single point with density of states, 2 runs (36 atoms, 48 k-points, 486-point k-mesh for the density of states): 65 to 68 s each on 16 vCPUs (AMD EPYC).", "Of these, the runs added for the analysis of the shells (methods run: r²SCAN+rVV10) used 17 vCPU-minutes.", "Of these, the runs added for the analysis of the band edges (methods run: r²SCAN+rVV10) used 18 vCPU-minutes.", "A calculation may also rest on runs that weren't added for it."]}}